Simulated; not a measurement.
{"material": "amorphous SiO₂/largely crystalline HfO₂ with an oxide layer of 50% Ba and 50% Tl", "family": "dipole layers between amorphous silica and largely crystalline hafnia", "design": {"dopant": "Tl", "codopant": "Ba", "share": 50}, "added_cations_1e14_per_cm2": {"Ba": 3.63, "Tl": 3.63}, "method": "Learned potentials made this structure. NEP89 quenched the two films, and PET-MAD relaxed them, and then, with every mass set to 25 u, melted the middle of the stack at 5000 K, held it at 3200 K for 4.5 ps, cooled it to 1400 K in 9 ps and then to 100 K, and relaxed it. r²SCAN at 500 eV (PAW, Γ point, dipole correction) then relaxed it for up to 12 steps, towards 0.12 eV/Å. Atoms tagged 0 stayed where the potentials put them, and those tagged 2 moved as one body. The undoped stacks' and crystalline oxides' values were calculated beforehand in the DFT code, with the same PAW files. A threshold shift is the vacuum step of a blank, which is the same stack with a layer of HfO₂, less this stack's.", "check_against_measurements": "This method missed its check: for six elements, differences between mean shifts were 0.32 V off, where 0.25 was allowed and predicting no change gives 0.44. That supports a large change's direction, and not its size. The other quantities are unchecked. No measured shift was compared for Ba. No measured shift was compared for Tl.", "limits": "There is no silicon channel, gate metal or fixed charge, and the layer was put at the interface by hand. The potentials have no explicit long-range electrostatics. PET-MAD's energies favour large dipoles more than r²SCAN's do, so it probably exaggerates differences between layers. The slab's free faces can set its gap. The melt's height is fixed by an assumed volume for each oxide, which the added thickness mostly repeats.", "note": "This is one small glass. Its step scatters from glass to glass by 0.6 to 1.2 V, depending on the layer, so only the mean of many is a prediction. A state's shares are as the DFT code divides it among the atoms, and another division would give other shares.", "zero_of_the_shifts": "The blank only adds HfO₂ to HfO₂, which should shift nothing, yet its vacuum step lies 0.26 ± 0.05 V from that of the stack with no layer, for an unknown cause. So the zero of these shifts is unsure by about that much, and those from the blank were mostly more negative than the measured ones.", "threshold_shift_of_all_cells_V": {"mean": -1.198, "standard_error": 0.087, "cells": 123, "mean_from_the_stack_with_no_layer": -0.944}, "r2SCAN": {"vacuum_step_hafnia_less_silica_eV": -0.806, "slab_gap_eV": 3.2, "highest_filled_state_shares": {"Si": 0.01, "O": 0.53, "Hf": 0.03, "Ba": 0.02, "Tl": 0.41}, "lowest_empty_state_shares": {"Si": 0.01, "O": 0.33, "Hf": 0.06, "Ba": 0.1, "Tl": 0.5}, "threshold_shift_V": -0.722, "largest_force_left_eV_per_angstrom": 0.058, "dopants": {"Ba": {"effective_coordination_number": 4.88, "oxygen_bond_angstrom": 2.683, "share_of_its_oxygens_on_Si": 0.5, "share_of_its_oxygens_on_Hf": 0.5}, "Tl": {"effective_coordination_number": 3.05, "oxygen_bond_angstrom": 2.562, "share_of_its_oxygens_on_Si": 0.5, "share_of_its_oxygens_on_Hf": 0.5}}, "Si_O_Si_bridges": 45, "oxygens_on_one_Si": 6, "O_O_bonds": 0}, "structure_from_the_learned_potentials": {"cell_angstrom": [10.5, 10.5, 30.0], "elements": "Si O O O O O O O O O Si O Si O O Si Si Si O O O O Si O O O O O Si O O Si O O O Si Si O O O O O O O O Si O Si O O Si Si Si O Si Si Si Si O O Si O O Si O O O Si O O Si O O O Hf Hf Hf O O Hf Hf O O O O Hf O O O Hf O O Hf O O O Hf O O Hf Hf Hf O Hf O O O O Hf O Hf O O O Hf Hf O O O O Hf O Hf O Hf O O O O Hf O O O O O O O Hf O O O O Hf Hf O O O Ba O Tl O Tl O Ba Ba Tl Ba Tl", "tags": "10111111100010110000100100100100111111000100100010111111100011001100011121121111111122221112121212122121122122222111212221212212122211211121122211111111111111", "positions_angstrom": [[7.454, 3.83, 13.129], [1.604, 3.578, 8.873], [8.986, 1.37, 10.172], [2.21, 0.334, 12.517], [8.242, 3.646, 14.517], [7.954, 9.55, 9.923], [7.407, 0.328, 12.09], [7.289, 5.427, 12.751], [5.382, 9.648, 10.834], [5.848, 6.997, 9.236], [1.526, 3.075, 7.34], [8.261, 9.441, 5.608], [8.622, 1.469, 11.777], [1.726, 1.472, 7.274], [9.511, 6.81, 12.159], [9.965, 6.492, 10.623], [8.939, 3.014, 6.255], [4.393, 4.19, 7.282], [9.164, 0.213, 7.732], [5.529, 4.785, 6.223], [3.251, 0.853, 10.286], [5.599, 0.946, 6.437], [9.341, 0.075, 6.114], [0.531, 7.597, 10.014], [7.541, 5.536, 7.793], [2.897, 3.779, 6.676], [4.75, 3.345, 15.706], [0.413, 10.182, 5.852], [8.28, 0.438, 9.052], [3.886, 6.419, 11.066], [4.138, 5.215, 8.515], [7.196, 8.347, 6.241], [0.145, 4.987, 10.568], [7.177, 8.099, 12.022], [1.013, 2.296, 11.007], [1.803, 0.882, 11.054], [1.398, 8.929, 9.645], [6.036, 2.992, 13.378], [1.435, 9.415, 8.092], [3.192, 10.084, 6.204], [8.231, 4.339, 5.551], [9.674, 1.176, 12.941], [5.116, 2.912, 7.978], [6.744, 0.899, 8.767], [8.562, 6.611, 9.811], [7.1, 5.345, 6.233], [7.702, 2.66, 7.278], [7.386, 6.855, 8.737], [0.812, 10.211, 10.476], [7.171, 6.848, 5.553], [1.275, 3.808, 10.427], [4.84, 5.854, 9.823], [3.367, 0.365, 13.691], [8.102, 3.012, 11.89], [4.072, 9.96, 9.961], [8.005, 6.936, 12.891], [6.954, 9.496, 11.219], [1.708, 10.411, 6.836], [7.702, 8.119, 7.77], [9.097, 1.572, 5.463], [4.615, 3.252, 14.127], [4.079, 4.636, 13.344], [4.488, 10.1, 8.433], [6.295, 1.896, 7.575], [2.957, 8.769, 10.098], [2.534, 10.183, 14.901], [5.653, 8.899, 6.258], [4.717, 10.113, 6.824], [10.487, 3.394, 6.766], [2.553, 4.217, 11.312], [3.931, 4.902, 11.751], [5.225, 4.527, 10.772], [4.758, 6.019, 24.537], [3.983, 4.114, 18.772], [5.035, 6.114, 18.847], [6.197, 9.522, 23.01], [0.207, 2.556, 18.824], [1.351, 4.372, 18.842], [3.782, 7.859, 18.616], [7.743, 0.587, 20.382], [2.511, 7.834, 20.325], [3.909, 2.549, 20.803], [6.757, 2.543, 20.822], [6.359, 6.023, 20.865], [2.316, 6.021, 24.486], [0.946, 2.521, 23.005], [10.009, 9.521, 24.536], [5.082, 0.772, 22.719], [6.491, 4.328, 18.841], [5.243, 2.564, 19.314], [6.41, 9.527, 20.873], [10.331, 7.771, 22.722], [5.105, 9.556, 18.76], [5.083, 7.77, 22.723], [6.383, 7.777, 18.818], [10.332, 4.272, 22.721], [10.5, 9.719, 18.966], [2.316, 2.522, 24.478], [9.328, 3.946, 19.408], [8.863, 4.27, 24.114], [6.2, 2.521, 23.015], [7.705, 4.462, 20.413], [10.009, 6.02, 24.536], [7.531, 7.777, 20.443], [3.665, 6.079, 20.426], [5.082, 4.27, 22.722], [2.358, 0.769, 22.523], [5.202, 9.782, 16.827], [0.948, 6.022, 23.01], [2.316, 9.525, 24.483], [3.61, 4.269, 24.111], [7.567, 2.524, 24.492], [7.61, 4.266, 22.53], [6.503, 0.817, 18.878], [2.636, 4.292, 20.421], [10.457, 5.862, 19.144], [7.61, 0.776, 22.53], [1.291, 2.537, 20.795], [7.609, 7.771, 22.529], [4.757, 9.52, 24.534], [3.61, 0.769, 24.108], [1.21, 5.97, 20.916], [6.197, 6.02, 23.012], [8.827, 9.249, 20.054], [3.611, 7.769, 24.112], [7.567, 9.524, 24.483], [3.726, 9.544, 20.439], [2.36, 4.272, 22.524], [1.222, 9.59, 20.873], [8.862, 7.77, 24.113], [10.011, 2.52, 24.534], [10.331, 0.77, 22.719], [0.918, 7.766, 19.01], [8.855, 6.252, 20.335], [4.758, 2.518, 24.537], [0.361, 2.52, 16.935], [9.684, 6.15, 17.406], [2.662, 0.779, 20.434], [7.567, 6.022, 24.485], [8.053, 7.354, 14.419], [9.396, 1.104, 19.428], [2.36, 7.77, 22.528], [0.947, 9.521, 23.009], [8.863, 0.77, 24.113], [3.583, 2.011, 13.843], [4.024, 0.993, 18.79], [4.797, 10.151, 13.633], [7.545, 5.446, 16.242], [5.032, 6.109, 16.9], [0.118, 9.551, 13.571], [10.093, 9.514, 17.134], [2.936, 4.895, 16.491], [1.414, 0.744, 18.819], [6.859, 0.437, 14.886], [2.691, 1.45, 16.611], [0.127, 3.169, 14.414], [4.159, 8.093, 15.385], [0.485, 7.628, 16.125]]}, "structure_after_r2SCAN": {"cell_angstrom": [10.5, 10.5, 30.0], "elements": "Si O O O O O O O O O Si O Si O O Si Si Si O O O O Si O O O O O Si O O Si O O O Si Si O O O O O O O O Si O Si O O Si Si Si O Si Si Si Si O O Si O O Si O O O Si O O Si O O O Hf Hf Hf O O Hf Hf O O O O Hf O O O Hf O O Hf O O O Hf O O Hf Hf Hf O Hf O O O O Hf O Hf O O O Hf Hf O O O O Hf O Hf O Hf O O O O Hf O O O O O O O Hf O O O O Hf Hf O O O Ba O Tl O Tl O Ba Ba Tl Ba Tl", "tags": "10111111100010110000100100100100111111000100100010111111100011001100011121121111111122221112121212122121122122222111212221212212122211211121122211111111111111", "positions_angstrom": [[7.414, 4.087, 13.17], [1.604, 3.578, 8.873], [8.916, 1.473, 10.15], [2.269, 0.632, 12.548], [8.206, 3.88, 14.558], [7.965, 9.592, 9.962], [7.318, 0.508, 12.046], [7.326, 5.658, 12.735], [5.359, 9.723, 10.861], [5.848, 6.997, 9.236], [1.526, 3.075, 7.34], [8.261, 9.441, 5.608], [8.533, 1.629, 11.756], [1.726, 1.472, 7.274], [9.557, 6.951, 12.121], [9.97, 6.577, 10.597], [8.939, 3.014, 6.255], [4.393, 4.19, 7.282], [9.164, 0.213, 7.732], [5.529, 4.785, 6.223], [3.244, 0.949, 10.231], [5.599, 0.946, 6.437], [9.341, 0.075, 6.114], [0.523, 7.681, 9.984], [7.541, 5.536, 7.793], [2.897, 3.779, 6.676], [4.592, 3.969, 15.749], [0.413, 10.182, 5.852], [8.28, 0.438, 9.052], [3.728, 6.542, 10.894], [4.138, 5.215, 8.515], [7.196, 8.347, 6.241], [0.134, 5.07, 10.522], [7.196, 8.262, 12.071], [0.969, 2.383, 10.985], [1.826, 1.011, 11.049], [1.402, 9.009, 9.666], [5.931, 3.414, 13.488], [1.435, 9.415, 8.092], [3.192, 10.084, 6.204], [8.231, 4.339, 5.551], [9.584, 1.333, 12.923], [5.116, 2.912, 7.978], [6.744, 0.899, 8.767], [8.555, 6.646, 9.811], [7.1, 5.345, 6.233], [7.702, 2.66, 7.278], [7.386, 6.855, 8.737], [0.843, 10.299, 10.515], [7.171, 6.848, 5.553], [1.255, 3.882, 10.412], [4.794, 5.912, 9.8], [3.326, 0.886, 13.788], [7.978, 3.16, 11.95], [4.065, 10.044, 9.967], [8.081, 7.127, 12.893], [6.935, 9.628, 11.245], [1.708, 10.411, 6.836], [7.702, 8.119, 7.77], [9.097, 1.572, 5.463], [4.498, 3.773, 14.177], [3.97, 5.101, 13.336], [4.488, 10.1, 8.433], [6.295, 1.896, 7.575], [2.947, 8.87, 10.14], [2.487, 10.832, 15.041], [5.653, 8.899, 6.258], [4.717, 10.113, 6.824], [10.487, 3.394, 6.766], [2.506, 4.299, 11.333], [3.818, 5.123, 11.732], [5.167, 4.685, 10.859], [4.971, 7.183, 24.659], [4.153, 5.249, 18.898], [5.252, 7.228, 18.957], [6.41, 10.686, 23.132], [0.379, 3.704, 18.935], [1.518, 5.524, 18.945], [3.952, 8.939, 18.67], [7.903, 1.745, 20.503], [2.695, 8.946, 20.423], [4.091, 3.692, 20.934], [6.928, 3.683, 20.941], [6.538, 7.17, 20.97], [2.529, 7.185, 24.608], [1.16, 3.685, 23.127], [10.222, 10.684, 24.659], [5.295, 1.936, 22.841], [6.684, 5.43, 18.967], [5.392, 3.689, 19.433], [6.584, 10.682, 21.007], [10.544, 8.935, 22.844], [5.271, 10.694, 18.881], [5.296, 8.934, 22.846], [6.545, 8.945, 18.944], [10.545, 5.436, 22.843], [10.658, 10.871, 19.14], [2.529, 3.685, 24.6], [9.501, 5.092, 19.535], [9.076, 5.433, 24.236], [6.413, 3.684, 23.137], [7.884, 5.605, 20.539], [10.222, 7.184, 24.659], [7.7, 8.93, 20.566], [3.86, 7.22, 20.539], [5.295, 5.433, 22.845], [2.571, 1.932, 22.645], [5.272, 10.871, 16.942], [1.161, 7.186, 23.133], [2.53, 10.688, 24.606], [3.823, 5.432, 24.233], [7.78, 3.687, 24.615], [7.823, 5.43, 22.652], [6.659, 1.937, 18.992], [2.808, 5.446, 20.535], [10.603, 7.006, 19.27], [7.823, 1.94, 22.652], [1.478, 3.698, 20.914], [7.822, 8.934, 22.651], [4.97, 10.684, 24.656], [3.823, 1.933, 24.231], [1.402, 7.121, 21.032], [6.41, 7.183, 23.135], [8.979, 10.407, 20.177], [3.824, 8.933, 24.234], [7.78, 10.688, 24.606], [3.893, 10.664, 20.508], [2.573, 5.436, 22.647], [1.412, 10.739, 20.998], [9.075, 8.934, 24.235], [10.224, 3.683, 24.656], [10.544, 1.934, 22.841], [1.083, 8.905, 19.137], [9.025, 7.403, 20.474], [4.971, 3.682, 24.659], [0.478, 3.64, 17.039], [9.728, 7.274, 17.583], [2.838, 1.929, 20.553], [7.78, 7.186, 24.608], [8.262, 7.559, 14.399], [9.558, 2.266, 19.566], [2.573, 8.934, 22.65], [1.16, 10.685, 23.131], [9.076, 1.934, 24.236], [3.464, 2.547, 13.859], [4.164, 2.137, 18.897], [4.784, 10.734, 13.783], [7.838, 6.005, 16.386], [5.352, 7.034, 17.026], [0.075, 9.672, 13.325], [10.286, 10.654, 17.302], [3.086, 5.778, 16.612], [1.561, 1.898, 18.97], [6.88, 1.187, 14.96], [2.688, 2.18, 16.677], [0.106, 3.422, 14.365], [4.238, 8.937, 15.72], [0.628, 8.721, 16.341]]}, "run_times": ["melt and quench of 2 cells with the learned potential PET-MAD, 64 runs (158 atoms): 1,939 to 5,186 s each on 4 vCPUs (AMD EPYC, Intel Xeon).", "r²SCAN relaxation, 123 runs (158 atoms): 122 to 1,612 s each on 16 vCPUs (AMD EPYC, Intel Xeon).", "HSE06 single point, 4 runs (158 atoms): 371 to 1,193 s each on 16 vCPUs (AMD EPYC, Intel Xeon)."]}